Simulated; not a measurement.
{"formula": "Y5Al", "space_group": "C2/m", "property": "relaxed structure and formation energy", "method": {"name": "r²SCAN", "program": "dft", "known_error": "On alloys and other crystals with few anions or none in our tests, it missed measured formation enthalpies by 0.05 eV per atom and volumes by 1.5% on average. Its competing phases and elements may have used any of our builds. Put on one zero, their energies agreed within 0.13 meV per atom in nine of ten, but about one magnetic run in fifty ended in another state."}, "notes": ["A learned potential took the relaxation's first steps, and DFT finished it. No distortion of lower symmetry was looked for, except any that an order of spins or orbitals brings, so the crystal may be unstable against one.", "The hull is built from a list of measured and predicted phases of these elements, in the same method. Most of those were relaxed by a learned potential and then loosely by DFT, which in a few left the potential's cell as it was.", "In our tests the cohesive energies of 22 transition metals missed by 0.4 eV per atom on average, and a compound carries its elements' errors in proportion.", "The states at the Fermi level are averaged over about 0.1 eV.", "A label such as Y1 counts that element's sites, in the structure's order.", "The formation energy is relative to hcp Y (ferromagnetic in r²SCAN, unlike the real metal; the moments lower that metal by about 40 meV per Y atom) and fcc Al.", "r²SCAN can give a metal moments that are too large, or that the real one lacks, and can choose the wrong order."], "caution": "Some of these results are doubtful; see the notes after them.", "values": {"formation_energy_eV_per_atom": -0.117, "energy_above_hull_meV_per_atom": 51, "cohesive_energy_eV_per_atom": 4.15, "band_gap_eV": 0.0, "states_at_fermi_level_per_eV_per_atom": 0.96, "unenhanced_sommerfeld_coefficient_mJ_per_K2_per_mol_of_atoms": 2.27, "density_g_per_cm3": 4.3, "volume_Å3_per_atom": 30.36, "magnetic_order": "antiferromagnetic", "kind_of_order_is_decided_in_this_method": true, "net_moment_μB_per_formula_unit": 0.0, "dimensions_of_bonding": 3, "is_polar": false, "nearest_neighbours_Å": {"Y–Al": 3.08, "Y–Y": 3.38}, "neighbours": {"Y1": "12 Y at 3.45 to 3.84 Å", "Y2": "2 Al at 3.21 Å (71° apart) and 11 Y at 3.56 to 3.84 Å", "Y3": "2 Al at 3.08 Å and 10 Y at 3.38 to 3.75 Å", "Al": "8 Y (4 at 3.08 and 4 at 3.21 Å) [cube]"}, "shortest_distances_of_other_pairs_Å": {"Al–Al": 3.75}, "lowest_mixture_of_other_formulas": [{"formula": "Y2Al", "space_group": "Pnma", "share_of_atoms": 0.5, "formation_energy_eV_per_atom": -0.336, "structure_is_from": "the Materials Project"}, {"formula": "Y", "share_of_atoms": 0.5}], "energy_above_that_mixture_meV_per_atom": 51}, "structure": {"cell": {"a": 12.465, "b": 3.75, "c": 8.417, "beta": 112.16}, "sites": [["Y", "2a", 0, 0, 0], ["Y", "4i", 0.3327, 0, 0.1976], ["Y", "4i", 0.3585, 0, 0.6362], ["Al", "2c", 0, 0, 0.5]], "relaxed_in": "r²SCAN", "before_relaxation": {"source": "a calculated one from the Alexandria database", "space_group": "C2/m", "cell": {"a": 12.325, "b": 3.696, "c": 8.545, "beta": 112.7}, "sites": [["Y", "2a", 0, 0, 0], ["Y", "4i", 0.3341, 0, 0.2049], ["Y", "4i", 0.3583, 0, 0.6393], ["Al", "2c", 0, 0, 0.5]]}}, "notes_on_the_results": {"notes": ["Another structure of this formula, one from Alexandria in space group P4/mmm, lies 2 meV per atom below the crystal, which counts as a tie, and has nearly the same volume."]}, "run_times": {"relaxation_and_ground_state": ["The learned potential PET-MAD, first guess at the structure, which DFT may not use (6 atoms): 9 s on 4 vCPUs (Intel Xeon).", "r²SCAN single point, 2 runs (6 atoms): 15 s (288 k-points, light settings) and 22 s (60 k-points, spin-polarised) on 4 vCPUs (Intel Xeon).", "r²SCAN single point, 17 runs (spin-polarised): from 8 s (6 atoms, 288 k-points, light settings) to 81 s (12 atoms, 144 k-points, light settings) on 16 vCPUs, summing to 9.1 min.", "r²SCAN relaxation, 3 runs (spin-polarised): from 15 s (12 atoms, 120 k-points, 4 steps) to 28 s (12 atoms, 120 k-points, 5 steps) on 16 vCPUs, summing to 70 s.", "r²SCAN single point with band energies (12 atoms, 324 k-points, bands at 204 k-points, spin-polarised): 1.7 min on 16 vCPUs (Intel Xeon).", "Together these used 3.2 vCPU-hours."]}}